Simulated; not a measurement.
{"formula": "Cs2LiBaBr5", "space_group": "Cmc2_1", "property": "refractive index and optical absorption", "method": {"name": "r²SCAN+rVV10 by independent particles, moved to HSE06's gap, without excitons, local fields, phonons or spin–orbit coupling", "program": "dft", "known_error": "In our tests on 54 crystals with direct gaps over 1.2 eV, it missed the refractive index measured below the gap by 3% on average, while Abbe numbers were about a quarter too high, and absorption near the edge was often only half the measured."}, "notes": ["The onsets rest on HSE06's gap, which is too narrow in such halides, and leave out excitons, which lower a real edge and so take back part of that error. In our tests on five, that gap lay from 1.5 eV under the measured edge of absorption to 0.3 above it.", "Coordinates of k are in the reciprocal axes of the conventional cell.", "The remaining notes are on the crystal's structure and ground state.", "The gap of a halide in r²SCAN+rVV10 is typically 25 to 35% too narrow, by our tests."], "caution": "Some of these results are doubtful; see the notes after them.", "values": {"refractive_index_at_long_wavelengths": 1.69, "electronic_permittivity": 2.86, "refractive_index_at_589_nm": 1.72, "refractive_index_at_589_nm_by_polarisation": {"along a": 1.73, "along b": 1.72, "along c": 1.71}, "birefringence_at_long_wavelengths": 0.017, "birefringence_at_589_nm": 0.019, "abbe_number": 38, "onset_of_direct_absorption_at_1_per_μm_eV": 5.69, "onset_above_band_gap_eV": 0.22, "onset_of_direct_absorption_at_10_per_μm_eV": 6.33, "direct_absorption_at_589_nm_per_μm": 0, "efficiency_of_an_ideal_solar_cell_0.5_μm_thick_by_direct_absorption_percent": 0.0}, "structure": {"cell": {"a": 4.785, "b": 19.717, "c": 14.565}, "sites": [["Cs", "4a", 0, 0.1056, 0], ["Cs", "4a", 0, 0.1332, 0.3481], ["Li", "4a", 0, 0.4622, 0.2728], ["Ba", "4a", 0, 0.1862, 0.656], ["Br", "4a", 0, 0.0257, 0.6977], ["Br", "4a", 0, 0.2923, 0.0127], ["Br", "4a", 0, 0.3279, 0.3063], ["Br", "4a", 0, 0.3444, 0.6722], ["Br", "4a", 0, 0.4859, 0.925]], "relaxed_in": "r²SCAN+rVV10", "starting_structure": "a calculated one from the Alexandria database"}, "ground_state": {"method": "r²SCAN+rVV10", "program": "dft", "energy_above_hull_meV_per_atom": 47, "magnetic_order": "none"}, "notes_on_the_results": {"notes": ["Every transition is moved up by 0.76 eV, which makes the least direct gap 5.49 eV, as in HSE06. That is also its band gap, to within 0.02 eV.", "The transition across r²SCAN+rVV10's least direct gap, at the zone-boundary point k = (0, 1, 0), is weak: its Kane energy 2|p|²/m is 0.02 eV, as a mean over polarisations (0.03 along a, 0.00 along b and 0.04 along c). That is summed over the 2 transitions within about 0.03 eV of the lowest. The first transition at that point whose mean Kane energy is 1 eV or more lies 0.88 eV higher.", "Some polarisation reaches 1 per μm at 5.66 eV, and at 5.75 eV all of them do, a spread of 0.09 eV. By axis, it is first reached at 5.68 eV along a, 5.66 eV along b and 5.75 eV along c.", "Up to 12 eV, the mean ε₂, smoothed by 0.1 eV, has a peak of 4.6 at 8.5 eV.", "Spin–orbit coupling, which is left out, narrows the least direct gap by 0.15 eV, and may move the onsets by as much."]}, "run_times": {"this_property": ["HSE06 single point with band energies (18 atoms, 10 k-points, bands at 4 k-points): 20 s on 32 vCPUs (Intel Xeon).", "r²SCAN+rVV10 single point with independent-particle optics (18 atoms, 24 k-points, 191 bands, k·p interpolation between the k-points): 3.8 min on 4 vCPUs (Intel Xeon).", "r²SCAN+rVV10 single point with independent-particle optics (18 atoms, 24 k-points, 1 k-point for the optics, 71 empty bands): 1.9 min on 4 vCPUs (Intel Xeon).", "Together these used 34 vCPU-minutes."]}}